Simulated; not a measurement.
{"formula": "La2HfIr4Si3", "space_group": "P-4m2", "property": "relaxed structure and formation energy", "method": {"name": "r²SCAN", "program": "dft", "known_error": "On alloys and other crystals with few anions or none in our tests, it missed measured formation enthalpies by 0.05 eV per atom and volumes by 1.5% on average. Its competing phases and elements may have used any of our builds. Put on one zero, their energies agreed within 0.13 meV per atom in nine of ten, but about one magnetic run in fifty ended in another state."}, "notes": ["A learned potential took the relaxation's first steps, and DFT finished it. No distortion of lower symmetry was looked for, except any that an order of spins or orbitals brings, so the crystal may be unstable against one.", "The values with spin–orbit coupling rest on a further run, with no atom moved. All the others leave it out.", "The hull is built from a list of measured and predicted phases of these elements, in the same method. Most of those were relaxed by a learned potential and then loosely by DFT, which in a few left the potential's cell as it was.", "In our tests the cohesive energies of 22 transition metals missed by 0.4 eV per atom on average, and a compound carries its elements' errors in proportion.", "The states at the Fermi level are averaged over about 0.1 eV.", "A label such as Ir1 counts that element's sites, in the structure's order.", "The formation energy is relative to double hcp La, hcp Hf, fcc Ir and diamond Si.", "Our list of phases has no other structure of this formula, so none was compared."], "values": {"formation_energy_eV_per_atom": -1.083, "energy_above_hull_meV_per_atom": 25, "cohesive_energy_eV_per_atom": 6.76, "band_gap_eV": 0.0, "states_at_fermi_level_per_eV_per_atom": 0.38, "unenhanced_sommerfeld_coefficient_mJ_per_K2_per_mol_of_atoms": 0.89, "density_g_per_cm3": 11.72, "volume_Å3_per_atom": 18.55, "magnetic_order": "none", "formation_energy_with_spin_orbit_eV_per_atom": -1.075, "band_gap_with_spin_orbit_eV": 0.0, "states_at_fermi_level_with_spin_orbit_per_eV_per_atom": 0.38, "dimensions_of_bonding": 3, "is_polar": false, "nearest_neighbours_Å": {"Ir–Si": 2.44, "Hf–Ir": 2.62, "La–Ir": 3.18}, "neighbours": {"La": "8 Ir (4 at 3.18 and 4 at 3.30 Å), 6 Si (4 at 3.21 and 2 at 3.48 Å) and 2 Hf at 3.48 Å [1 more Si at 3.82 Å]", "Hf": "4 Ir at 2.62 Å, 4 Si at 2.95 Å and 4 La at 3.48 Å [distorted cuboctahedron]", "Ir1 and Ir2": "4 Si at 2.44 Å, 4 Ir at 2.95 Å and 4 La at 3.30 Å", "Ir3": "3 Si (1 at 2.48 and 2 at 2.62 Å), 2 Hf at 2.62 Å and 4 La at 3.18 Å", "Si1": "4 Ir at 2.62 Å, 4 Hf at 2.95 Å and 4 La at 3.48 Å [distorted cuboctahedron]", "Si2": "5 Ir (4 at 2.44 and 1 at 2.48 Å) and 4 La at 3.21 Å [1 more La at 3.82 Å]"}, "shortest_distances_of_other_pairs_Å": {"Si–Si": 3.89}, "lowest_mixture_of_other_formulas": [{"formula": "LaIr2Si", "space_group": "I4_1/amd", "share_of_atoms": 0.4, "formation_energy_eV_per_atom": -1.075, "structure_is_by_analogy": true}, {"formula": "HfIrSi", "space_group": "Pnma", "share_of_atoms": 0.3, "formation_energy_eV_per_atom": -1.16, "structure_is_by_analogy": true}, {"formula": "LaIrSi", "space_group": "P2_13", "share_of_atoms": 0.3, "formation_energy_eV_per_atom": -1.099, "structure_is_from": "the Materials Project"}], "energy_above_that_mixture_meV_per_atom": 25}, "structure": {"cell": {"a": 4.17, "c": 10.667}, "sites": [["La", "2g", 0, 0.5, 0.2608], ["Hf", "1a", 0, 0, 0], ["Ir", "1c", 0.5, 0.5, 0.5], ["Ir", "1d", 0, 0, 0.5], ["Ir", "2g", 0, 0.5, 0.8519], ["Si", "1b", 0.5, 0.5, 0], ["Si", "2g", 0, 0.5, 0.6193]], "relaxed_in": "r²SCAN", "before_relaxation": {"source": "a calculated one from the Alexandria database", "space_group": "P-4m2", "cell": {"a": 4.184, "c": 10.707}, "sites": [["La", "2g", 0, 0.5, 0.2607], ["Hf", "1a", 0, 0, 0], ["Ir", "1c", 0.5, 0.5, 0.5], ["Ir", "1d", 0, 0, 0.5], ["Ir", "2g", 0, 0.5, 0.852], ["Si", "1b", 0.5, 0.5, 0], ["Si", "2g", 0, 0.5, 0.6203]]}}, "notes_on_the_results": {"notes": ["No lower state came from starting with parallel spins."]}, "run_times": {"relaxation_and_ground_state": ["The learned potential PET-MAD, first guess at the structure, which DFT may not use (10 atoms): 12 s on 4 vCPUs (AMD EPYC).", "r²SCAN single point, 5 runs (10 atoms): from 12 s (196 k-points, spin-polarised, light settings) to 26 s (486 k-points) on 4 vCPUs (AMD EPYC), summing to 92 s.", "r²SCAN relaxation (10 atoms, 196 k-points, 5 steps): 30 s on 4 vCPUs (AMD EPYC).", "r²SCAN single point with band energies (10 atoms, 256 k-points, bands at 126 k-points): 12 s on 16 vCPUs (AMD EPYC).", "r²SCAN single point with density of states (10 atoms, 147 k-points, 1,176-point k-mesh for the density of states): 27 s on 4 vCPUs (AMD EPYC).", "r²SCAN+SOC single point with density of states (10 atoms, 147 k-points, 1,176-point k-mesh for the density of states): 40 s on 16 vCPUs (AMD EPYC).", "Together these used 25 vCPU-minutes."]}}